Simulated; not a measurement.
{"material": "amorphous Zr₄₃Mg₂₃Ta₂₂Si₁₂ oxide", "family": "amorphous high-κ oxides", "design": {"base": "Zr", "second": "Mg", "second_percent": 23, "third": "Si", "third_percent": 12, "fourth": "Ta", "fourth_percent": 22, "nitrogen": 0}, "nominal_atomic_percent": {"Mg": 7.99, "O": 65.28, "Si": 4.17, "Ta": 7.64, "Zr": 14.93}, "method": "One cell of this glass, which learned potentials quenched from the melt and DFT then relaxed. One cell's values scatter about the glass's. Springs kept the hot anions from pairing. So fast a quench leaves more disorder than a real glass has, and the composition may really crystallise or unmix. VASP then calculated the cells in r²SCAN+rVV10 at one k-point, without spin. A cell counts as relaxed if no force is over 0.15 eV/Å. A learned potential proposes how the ions follow a strain or a field, and directions in which it slides are pinned. That can leave one cell's modulus a fifth too high. The moduli are Voigt's averages, an upper bound. Neighbours are counted within 1.32 times the cation's usual distance to its three nearest anions, and their means are over the cations. The mean bond length averages each kind of bond's median. The formation energy is from the elements' crystals and molecules, whose runs had their own cutoff and k-meshes, with no correction. The electrons' responses are plain r²SCAN's. The spectrum is of independent electrons on a finer mesh, with the empty bands raised by HSE06's shift. Tauc's line is fitted where α is 30,000 to 200,000 per cm, and no gap is given where it ends well below the cells' lowest transitions. The index is at 633 nm, from ε∞ in a finite field, with that spectrum's dispersion.", "check_against_measurements": {"summary": "Against measurements on dense films and bulk glasses of oxides and oxynitrides, this method's mean error, and its root-mean-square error in a change, were: density 1% low and 5% (45 cases); Young's modulus 18% low and 21% (29 cases); index 1% high and 3% (34 cases); dielectric constant κ 3% low and 37% (76 cases); Tauc gap 13% low and 23% (31 cases, and 1 with no value). Over amorphous materials of all sorts, they were 1% high and 2% for 50 bond lengths, and 1% high and 13% for 53 coordination numbers. No formation energy or thermal conductivity was compared.", "properties": {"density": {"bar": "met", "least_change_taken_as_resolved": "12%"}, "Young's modulus": {"bar": "missed, with an error in a change of 21% (23% among films), against a bar of 11% and 64% for predicting no change", "least_change_taken_as_resolved": "26%"}, "refractive index": {"bar": "missed, with an error in a change of 4.1% among films, against a bar of 3.5% and 19% for predicting no change", "least_change_taken_as_resolved": "7%"}, "dielectric constant κ": {"bar": "missed, with an error in a change of 37% (45% among films), against a bar of 15% and 90% for predicting no change", "least_change_taken_as_resolved": "57%"}, "Tauc gap": {"bar": "missed, with an error in a change of 23%, against a bar of 9% and 39% for predicting no change", "least_change_taken_as_resolved": "26%"}, "mean bond length": {"bar": "missed, with an error in a change of 2.7% among films, against a bar of 2% and 22% for predicting no change", "least_change_taken_as_resolved": "4%"}, "mean coordination number": {"bar": "missed, with an error in a change of 13% (15% among films), against a bar of 10% and 69% for predicting no change", "least_change_taken_as_resolved": "17%"}}}, "known_limit": "In the comparison with measurements, five of nine films with much La or Zr had a calculated κ of 1.6 to 1.8 times the measured one, though two of LaLuO₃ had a third too little. So a rise in κ that comes from adding either may not be real.", "atoms_in_the_cell": {"Mg": 8, "O": 66, "Si": 4, "Ta": 8, "Zr": 15}, "density_g_per_cm3": 5.54, "youngs_modulus_gpa": 129.956, "mean_coordination": 5.8, "mean_bond_length_angstrom": 2.052, "formation_energy_ev_per_atom": -3.3, "static_dielectric_constant": 16.277, "refractive_index": 2.022, "tauc_gap_ev": 5.077, "bulk_modulus_gpa": 109.071, "shear_modulus_gpa": 49.929, "electronic_dielectric_constant": 3.957, "hse06_gap_between_levels_at_gamma_ev": 4.88, "failures": [], "structure_from_the_learned_potential": {"cubic_cell_side_angstrom": 10.801, "positions_angstrom": {"Mg": [[3.778, 8.057, 1.369], [4.39, 2.535, 10.602], [2.591, 2.614, 2.849], [8.659, 7.604, 0.723], [2.578, 1.42, 5.409], [3.343, 6.354, 6.759], [5.823, 0.153, 4.699], [3.0, 5.602, 10.648]], "O": [[3.193, 7.644, 10.196], [10.738, 0.678, 6.779], [4.303, 2.623, 1.764], [6.992, 6.66, 3.697], [9.459, 7.531, 4.147], [1.434, 5.782, 6.133], [8.297, 0.013, 10.748], [6.96, 0.481, 6.268], [3.193, 3.82, 4.397], [2.102, 5.507, 8.688], [1.434, 1.498, 1.556], [2.308, 3.399, 10.562], [0.396, 9.379, 3.878], [10.113, 8.829, 0.266], [10.793, 6.949, 9.362], [6.462, 7.712, 6.42], [9.567, 6.194, 1.863], [6.925, 9.309, 4.186], [2.22, 8.281, 5.6], [4.564, 6.178, 5.159], [0.168, 0.361, 10.37], [0.926, 2.214, 8.997], [1.327, 6.726, 0.725], [5.04, 9.328, 0.39], [6.3, 0.845, 2.826], [8.344, 8.098, 8.302], [9.444, 2.393, 0.376], [1.012, 2.263, 4.207], [2.541, 9.881, 9.372], [6.862, 3.592, 0.556], [8.463, 4.056, 9.491], [2.584, 10.659, 6.724], [2.724, 0.406, 3.627], [2.162, 4.459, 2.219], [10.103, 10.708, 2.03], [4.458, 4.484, 9.887], [2.022, 9.327, 1.417], [7.144, 5.69, 7.933], [6.084, 1.251, 0.065], [0.079, 4.245, 0.792], [10.298, 4.419, 7.572], [7.594, 6.106, 0.13], [9.394, 2.73, 5.862], [5.828, 7.555, 9.049], [0.018, 9.346, 8.418], [5.299, 10.414, 8.48], [4.064, 4.544, 7.205], [8.45, 5.162, 5.611], [9.127, 9.597, 6.275], [8.359, 1.668, 8.039], [4.162, 6.073, 1.37], [4.602, 9.496, 5.363], [6.37, 3.043, 8.756], [1.872, 2.82, 6.7], [8.88, 0.553, 4.332], [4.569, 1.758, 5.751], [10.405, 7.397, 6.758], [8.205, 4.132, 2.755], [10.688, 5.222, 4.0], [6.618, 3.178, 6.254], [3.926, 1.901, 8.714], [3.718, 8.25, 7.526], [7.937, 9.073, 1.835], [1.878, 6.758, 3.315], [5.56, 4.31, 3.545], [4.498, 7.847, 3.194]], "Si": [[9.643, 8.67, 7.482], [6.954, 7.329, 7.874], [9.806, 10.414, 0.447], [3.292, 9.264, 6.277]], "Ta": [[1.325, 10.539, 2.637], [0.737, 5.635, 2.097], [0.449, 5.942, 7.876], [8.597, 5.689, 3.885], [5.759, 7.853, 4.591], [4.39, 9.005, 9.277], [0.658, 2.433, 0.099], [8.91, 0.828, 6.178]], "Zr": [[7.819, 2.02, 9.973], [6.339, 4.995, 9.738], [2.764, 3.472, 8.412], [8.203, 3.844, 7.314], [6.524, 10.438, 1.183], [1.214, 8.421, 10.247], [1.153, 0.318, 8.24], [0.467, 3.589, 5.436], [8.795, 4.529, 0.783], [8.958, 9.499, 3.602], [6.122, 2.867, 2.322], [3.763, 5.624, 3.196], [4.875, 3.94, 5.494], [5.657, 1.518, 7.485], [0.654, 7.366, 4.816]]}}, "structure_relaxed_by_dft": {"cubic_cell_side_angstrom": 10.78, "positions_angstrom": {"Mg": [[3.757, 8.034, 1.373], [4.373, 2.512, 10.6], [2.6, 2.607, 2.836], [8.62, 7.587, 0.745], [2.584, 1.411, 5.4], [3.343, 6.319, 6.761], [5.802, 0.164, 4.693], [2.988, 5.576, 10.638]], "O": [[3.188, 7.616, 10.186], [10.726, 0.676, 6.754], [4.312, 2.636, 1.776], [6.97, 6.651, 3.68], [9.445, 7.519, 4.119], [1.443, 5.772, 6.103], [8.276, 0.019, 10.73], [6.946, 0.472, 6.26], [3.167, 3.807, 4.4], [2.12, 5.503, 8.658], [1.441, 1.493, 1.555], [2.304, 3.383, 10.554], [0.39, 9.389, 3.904], [10.081, 8.801, 0.273], [0.011, 6.94, 9.333], [6.46, 7.697, 6.402], [9.546, 6.177, 1.855], [6.905, 9.301, 4.172], [2.216, 8.284, 5.568], [4.556, 6.17, 5.157], [0.164, 0.36, 10.354], [0.896, 2.227, 8.974], [1.331, 6.716, 0.722], [5.013, 9.312, 0.385], [6.285, 0.852, 2.823], [8.326, 8.094, 8.289], [9.417, 2.386, 0.405], [1.004, 2.209, 4.185], [2.537, 9.859, 9.357], [6.835, 3.584, 0.537], [8.458, 4.044, 9.47], [2.593, 10.647, 6.721], [2.771, 0.404, 3.625], [2.17, 4.445, 2.212], [10.089, 10.688, 2.037], [4.428, 4.453, 9.861], [2.009, 9.322, 1.428], [7.15, 5.675, 7.915], [6.06, 1.242, 0.049], [0.082, 4.246, 0.765], [10.284, 4.405, 7.557], [7.572, 6.093, 0.125], [9.391, 2.732, 5.844], [5.801, 7.506, 9.031], [0.013, 9.342, 8.4], [5.294, 10.379, 8.457], [4.071, 4.522, 7.198], [8.439, 5.154, 5.591], [9.106, 9.585, 6.242], [8.358, 1.66, 8.022], [4.171, 6.055, 1.362], [4.599, 9.474, 5.363], [6.358, 3.038, 8.732], [1.871, 2.807, 6.685], [8.85, 0.585, 4.309], [4.566, 1.741, 5.732], [10.385, 7.39, 6.733], [8.174, 4.124, 2.739], [10.67, 5.194, 3.975], [6.612, 3.162, 6.243], [3.906, 1.881, 8.701], [3.693, 8.22, 7.515], [7.923, 9.067, 1.835], [1.867, 6.755, 3.292], [5.557, 4.311, 3.552], [4.469, 7.828, 3.187]], "Si": [[9.623, 8.661, 7.461], [6.942, 7.311, 7.861], [9.779, 10.388, 0.458], [3.284, 9.247, 6.272]], "Ta": [[1.332, 10.542, 2.66], [0.734, 5.614, 2.089], [0.457, 5.934, 7.841], [8.579, 5.687, 3.861], [5.735, 7.846, 4.588], [4.368, 8.976, 9.269], [0.641, 2.419, 0.098], [8.889, 0.839, 6.166]], "Zr": [[7.8, 2.012, 9.952], [6.305, 4.988, 9.712], [2.758, 3.466, 8.413], [8.193, 3.844, 7.299], [6.5, 10.417, 1.186], [1.203, 8.412, 10.246], [1.154, 0.329, 8.222], [0.489, 3.574, 5.405], [8.771, 4.517, 0.759], [8.935, 9.503, 3.614], [6.14, 2.873, 2.331], [3.762, 5.606, 3.189], [4.871, 3.918, 5.488], [5.634, 1.493, 7.483], [0.657, 7.372, 4.796]]}}, "run_times": ["melt and quench on the learned potential PET-MAD-S 1.6 (with VASP's single points, to correct its pressure), 6 runs (97 to 101 atoms): 3,779 to 7,239 s each on 4 vCPUs (AMD EPYC, Intel Xeon).", "r²SCAN+rVV10 relaxation in VASP, 6 runs (97 to 101 atoms): 280 to 1,370 s each on 16 vCPUs (AMD EPYC, Intel Xeon).", "r²SCAN response to a field in VASP, 4 runs (97 to 101 atoms): 1,661 to 2,214 s each on 16 vCPUs (AMD EPYC).", "r²SCAN+rVV10 force constants in VASP, 4 runs (97 to 101 atoms): 488 to 745 s each on 16 vCPUs (AMD EPYC).", "r²SCAN+rVV10 elastic constants in VASP, 6 runs (97 to 101 atoms): 810 to 3,248 s each on 16 vCPUs (AMD EPYC).", "HSE06 levels in VASP, 4 runs (97 to 101 atoms): 220 to 297 s each on 16 vCPUs (AMD EPYC).", "r²SCAN optical spectrum in VASP, 4 runs (97 to 101 atoms): 513 to 915 s each on 16 vCPUs (AMD EPYC, Intel Xeon)."]}